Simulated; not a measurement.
{"formula": "Na3MoBr7", "space_group": "Cm", "property": "band gap", "method": {"name": "HSE06, without phonons or spin–orbit coupling", "program": "dft", "known_error": "In our one test on a magnet of a 4d or 5d metal HSE06's gap was about 2 eV wider than the measured one, and in 44 magnetic insulators of 3d metals it missed by 0.7 eV on average."}, "notes": ["Whether the gap is direct is judged in the zone of the magnetic cell, which is twice as large as the crystal's primitive cell and folds its bands.", "An atomic sphere holds only a third to three quarters of a 4d or 5d ion's spin.", "The remaining notes are on the crystal's structure and ground state.", "r²SCAN+U+rVV10 can choose the wrong magnetic order, or give one to a crystal that really has none."], "caution": "The crystal's structure or ground state is in some doubt; see the notes after the results.", "values": {"band_gap_eV": 1.45, "gap_type": "direct", "least_direct_gap_eV": 1.45, "sizes_of_the_largest_moments_within_atomic_spheres_μB": {"Mo": 1.52}}, "structure": {"cell": {"a": 11.596, "b": 8.887, "c": 7.039, "beta": 95.51}, "sites": [["Na", "2a", 0, 0, 0], ["Na", "4b", 0.173, 0.2717, 0.4829], ["Mo", "2a", 0.67, 0, 0.9873], ["Br", "2a", 0.0731, 0, 0.386], ["Br", "2a", 0.539, 0, 0.2651], ["Br", "2a", 0.8035, 0, 0.7028], ["Br", "4b", 0.0393, 0.3004, 0.8118], ["Br", "4b", 0.2974, 0.296, 0.1422]], "relaxed_in": "r²SCAN+U+rVV10 (U = 2.7 eV on Mo)", "starting_structure": "a calculated one from the Alexandria database"}, "ground_state": {"method": "r²SCAN+U+rVV10", "program": "dft", "energy_above_hull_meV_per_atom": 105, "band_gap_eV": 0.96, "magnetic_order": "antiferromagnetic", "kind_of_order_is_decided_in_this_method": false}, "notes_on_the_results": {"notes": ["The remaining notes are on the crystal's structure and ground state.", "The magnetic order is undecided, since the lowest states are too close to rank with confidence. The spins lie 7.0 Å or more apart and hardly couple, so they would be paramagnetic at all but the lowest temperatures.", "The gap depends on the order: in r²SCAN+U+rVV10 and on the same k-points, another state, with a net moment of 2.0 μB per formula unit, has a gap that is 0.11 eV narrower.", "The gap in r²SCAN+U+rVV10 may be too narrow, but a U on Mo or W can also open a gap in a crystal that is really a metal."]}, "run_times": {"this_property": ["HSE06 single point with band energies, 2 runs (22 atoms, 16 k-points, bands at 4 k-points, spin-polarised): 70 to 96 s each on 32 vCPUs (Intel Xeon).", "PBEsol+U single point, 2 runs (22 atoms, 4 k-points, spin-polarised): 11 to 14 s each on 4 vCPUs (Intel Xeon).", "PBEsol+U search for the lowest filling of the orbitals (22 atoms, 4 k-points, spin-polarised, light settings): 2.2 min on 4 vCPUs (Intel Xeon).", "Together these used 99 vCPU-minutes."]}}